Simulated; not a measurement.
{"formula": "LaRuGa4", "space_group": "Cmcm", "property": "orbital make-up of the electronic states", "method": {"name": "r²SCAN, with Löwdin's projections of the states", "program": "our DFT code", "known_error": "In our tests on 61 crystals, our DFT code and VASP agreed within 0.05 eV on a centre and 1 point on a share nine times in ten, but another choice of orbitals often changes a share by 10 to 60% of itself, and typically moves a centre by 0.1 eV, or by 0.3 for an early metal's d and 0.7 for a metal's p."}, "notes": ["Our DFT code projects the states on free atoms' orbitals, made orthogonal by Löwdin's method, and our own script averages over energy, so counts and shares are approximate.", "A shell's centre is the mean energy of the middle 80% of its filled states, over all its element's atoms, and its marks are the means around their 10% and 90% points. Its count includes its share of the bonds, so a formally empty shell has one too.", "Energies are from the Fermi level, and states are counted down to −12 eV, or −17 for La 5d, Ga 4s and Ga 4p. A shell may have gaps between its marks, so its centre is a mean and needn't be a level. Weight in a distant band can pull a mark far out, and the centre too.", "Densities of states are of both spins, and are converged to about 5%, except beside narrow peaks and in dips. Those at the Fermi level are averaged over about 0.1 eV, so beside a steep edge they take in its tail.", "The rest of the states lies in shells that aren't named, such as most elements' outer s, or in no orbital, as between the atoms. Most metals' empty p shells aren't projected on, so their neighbours' counts and shares take in part of that weight.", "The d shell of La is wide enough to take in part of the neighbours' states, so its weight in the filled states and at the Fermi level can be too high.", "The f shell of La is empty in the free atom, so its count is mixed in from other states, and its weight in the filled states and at the Fermi level depends much on the projection."], "values": {"filled_shells": {"La 5d": {"electrons_per_atom": 2.3, "centre_eV": -2.43, "lower_mark_eV": -6.6, "upper_mark_eV": -0.4}, "La 4f": {"electrons_per_atom": 0.2, "centre_eV": -1.47, "lower_mark_eV": -4.7, "upper_mark_eV": -0.2}, "Ru 4d": {"electrons_per_atom": 7.5, "centre_eV": -2.04, "lower_mark_eV": -4.4, "upper_mark_eV": -0.6}, "Ga 4s": {"electrons_per_atom": 1.1, "centre_eV": -6.12, "lower_mark_eV": -8.9, "upper_mark_eV": -2.7}, "Ga 4p": {"electrons_per_atom": 1.9, "centre_eV": -3.11, "lower_mark_eV": -8.7, "upper_mark_eV": -0.5}}, "states_at_the_fermi_level_per_eV_per_atom": 0.44, "mean_states_per_eV_per_atom_in_ranges_from_the_fermi_level": {"−1.5 to 0 eV": 0.71, "−0.3 to 0 eV": 0.6, "0 to 0.3 eV": 0.36, "0 to 1.5 eV": 0.37}, "shares_at_the_fermi_level_percent": {"Ga 4p": 40, "Ru 4d": 30, "La 5d": 18, "Ga 4s": 5, "La 4f": 3, "the rest": 4}, "states_at_the_fermi_level_per_eV_per_atom_of_its_element": {"La 5d": 0.48, "La 4f": 0.078, "Ru 4d": 0.79, "Ga 4s": 0.035, "Ga 4p": 0.26}}, "structure": {"cell": {"a": 4.242, "b": 16.325, "c": 6.632}, "sites": [["La", "4c", 0, 0.3851, 0.25], ["Ru", "4c", 0, 0.7244, 0.25], ["Ga", "4a", 0, 0, 0], ["Ga", "4c", 0, 0.5743, 0.25], ["Ga", "8f", 0, 0.1859, 0.0546]], "relaxed_in": "r²SCAN", "starting_structure": "a calculated one from the Alexandria database"}, "ground_state": {"method": "r²SCAN", "program": "our DFT code", "energy_above_hull_meV_per_atom": 105, "magnetic_order": "none"}, "notes_on_the_results": {"notes": ["Within 1.5 eV of the Fermi level the density of states, per eV and atom and averaged over about 0.1 eV, is highest (0.89) at −1.00 eV. Within 1.5 eV of the Fermi level it is lowest (0.32) at +0.90 eV.", "The remaining notes are on the crystal's structure and ground state.", "Another structure of this formula, one from Alexandria in space group Pmma, lies 56 meV per atom below the crystal."]}, "run_times": {"this_property": ["Our DFT code, r²SCAN single point with density of states (12 atoms, 486 k-points, 2,560-point k-mesh for the density of states): 1.8 min on 16 vCPUs (Intel Xeon)."]}}